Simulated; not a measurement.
{"series": "Core levels after adsorption of Cl on the metals, nitrides and oxides that meet in selective deposition", "what_changes": "the surface", "about": "These values are gathered from the members' own records, and the series may have further members that aren't given here. A pair of members is compared in the methods that have both. The methods disagree on it if two put it in opposite orders, each by more than any stated margin, and it's otherwise too close to tell if one is within that margin. Signs are counted likewise. A percentage is null where the mean size is within the margin. Agreement between methods doesn't show that they're right.", "quantities": [{"quantity": "Cl 2p3/2 binding energy from the Fermi level, in eV", "methods_and_checks": ["Plane-wave PAW DFT in VASP 6.6.1, as the difference of total energies with and without a core hole, corrected on a surface for the hole's periodic images. Each functional takes the same structure, which r²SCAN+rVV10 in our DFT code relaxed, mostly from a learned potential's proposal. Each element's binding energies are tied to one measured line, so the functionals' agreement on their size shows little, and it's their changes between members that test them. The runs have a frozen core, and on our test molecules r²SCAN's 2p shifts of Al, Si, P and S were on average 6 to 7% larger than all-electron PySCF's, by up to 0.6 eV, and some metals' were off by as large a share or more. A small shift whose initial- and final-state parts nearly cancel can be off by a larger one. A member with unlike atoms of an element gives the sort that its note names. Unless the quantity names an element, that atom can be of another element from one member to the next, as the one that binds comes first. Outside metals each face has its own zero, its vacuum level, so a change of binding energy between faces includes that of their potentials, and spectra wouldn't show it as it stands. Members can differ in their site and coverage, and their own records have the known errors."], "members": [{"member": "bare Cu(111)", "note": "2p3/2 of Cl, bonded to 3 Cu of the surface", "r²SCAN": 198.34, "RPBE": 198.41, "PBEsol": 198.41}, {"member": "bare Co(0001)", "note": "2p3/2 of Cl, bonded to 3 Co of the surface", "r²SCAN": 198.67, "RPBE": 198.75, "PBEsol": 198.76}, {"member": "bare Ru(0001)", "note": "2p3/2 of Cl, bonded to 3 Ru of the surface", "r²SCAN": 198.85, "RPBE": 198.93, "PBEsol": 198.98}, {"member": "Ru(0001), with a quarter layer of O in hcp hollows (2×2)", "note": "2p3/2 of Cl, bonded to 3 Ru of the surface", "r²SCAN": 198.69, "RPBE": 198.77, "PBEsol": 198.81}, {"member": "bare Mo(110)", "note": "2p3/2 of Cl, bonded to 3 Mo of the surface", "r²SCAN": 199.36, "RPBE": 199.4, "PBEsol": 199.43}, {"member": "Mo(110), with half a layer of O in threefold hollows (2×1)", "note": "2p3/2 of Cl, bonded to 3 Mo of the surface", "r²SCAN": 198.89, "RPBE": 198.95, "PBEsol": 199.0}, {"member": "bare W(110)", "note": "2p3/2 of Cl, bonded to 3 W of the surface; its sort is unchecked against measurements", "r²SCAN": 199.58, "RPBE": 199.64, "PBEsol": 199.66}, {"member": "bare TiN(100)", "note": "2p3/2 of Cl, bonded to Ti of the surface; its sort is unchecked against measurements", "r²SCAN": 198.13, "RPBE": 198.12, "PBEsol": 198.07}, {"member": "TiN(111), with a full layer of O in the places of the next N, and H on one O in three", "note": "2p3/2 of Cl, bonded to Ti of the surface; its own record has a doubt; its sort is unchecked against measurements. With a hole in every cell the work function is under 2 eV, so the species probably draws too many electrons.", "r²SCAN": 199.33, "RPBE": 199.3, "PBEsol": 199.28}], "agreement": {"margin": 0.1, "all methods": {"on_each_member's_sign": {"agree": 9, "disagree": 0}, "on_each_pair's_order": {"agree": 33, "disagree": 0, "too_close_to_tell": 3}}, "RPBE against r²SCAN": {"on_each_member's_sign": {"agree": 9, "disagree": 0}, "on_each_pair's_order": {"agree": 33, "disagree": 0, "too_close_to_tell": 3}, "mean_difference": 0.0478, "mean_absolute_difference_as_percent_of_the_mean_size": 0.0, "mean_absolute_difference_in_changes_between_members_as_percent_of_their_mean_size": 7.7}, "PBEsol against r²SCAN": {"on_each_member's_sign": {"agree": 9, "disagree": 0}, "on_each_pair's_order": {"agree": 33, "disagree": 0, "too_close_to_tell": 3}, "mean_difference": 0.0622, "mean_absolute_difference_as_percent_of_the_mean_size": 0.0, "mean_absolute_difference_in_changes_between_members_as_percent_of_their_mean_size": 13.2}}}, {"quantity": "shift from the substrate's own line, of a surface atom that the species has changed, in eV", "methods_and_checks": ["Plane-wave PAW DFT in VASP 6.6.1, as the difference of total energies with and without a core hole, corrected on a surface for the hole's periodic images. Each functional takes the same structure, which r²SCAN+rVV10 in our DFT code relaxed, mostly from a learned potential's proposal. Each element's binding energies are tied to one measured line, so the functionals' agreement on their size shows little, and it's their changes between members that test them. The runs have a frozen core, and on our test molecules r²SCAN's 2p shifts of Al, Si, P and S were on average 6 to 7% larger than all-electron PySCF's, by up to 0.6 eV, and some metals' were off by as large a share or more. A small shift whose initial- and final-state parts nearly cancel can be off by a larger one. A member with unlike atoms of an element gives the sort that its note names. Unless the quantity names an element, that atom can be of another element from one member to the next, as the one that binds comes first. Outside metals each face has its own zero, its vacuum level, so a change of binding energy between faces includes that of their potentials, and spectra wouldn't show it as it stands. Members can differ in their site and coverage, and their own records have the known errors."], "members": [{"member": "bare Cu(111)", "note": "2p3/2 of surface Cu bonded to 9 Cu, and to Cl of the species", "r²SCAN": -0.23, "RPBE": -0.24, "PBEsol": -0.23}, {"member": "bare Co(0001)", "note": "2p3/2 of surface Co bonded to 9 Co, and to Cl of the species; its own record has a doubt", "r²SCAN": -0.17, "RPBE": -0.2, "PBEsol": -0.21}, {"member": "bare Ru(0001)", "note": "3d5/2 of surface Ru bonded to 9 Ru, and to Cl of the species", "r²SCAN": -0.27, "RPBE": -0.25, "PBEsol": -0.23}, {"member": "Ru(0001), with a quarter layer of O in hcp hollows (2×2)", "note": "3d5/2 of surface Ru bonded to O and 9 Ru, and to Cl of the species", "r²SCAN": 0.22, "RPBE": 0.2, "PBEsol": 0.21}, {"member": "bare Mo(110)", "note": "3d5/2 of surface Mo bonded to 10 Mo, and to Cl of the species", "r²SCAN": -0.15, "RPBE": -0.17, "PBEsol": -0.16}, {"member": "Mo(110), with half a layer of O in threefold hollows (2×1)", "note": "3d5/2 of surface Mo bonded to O and 10 Mo, and to Cl of the species", "r²SCAN": 0.19, "RPBE": 0.15, "PBEsol": 0.15}, {"member": "bare W(110)", "note": "4f7/2 of surface W bonded to 10 W, and to Cl of the species; its sort is unchecked against measurements", "r²SCAN": -0.14, "RPBE": -0.13, "PBEsol": -0.12}, {"member": "bare TiN(100)", "note": "2p3/2 of surface Ti bonded to 5 N, and to Cl of the species; its sort is unchecked against measurements", "r²SCAN": 0.53, "RPBE": 0.44, "PBEsol": 0.43}, {"member": "TiN(111), with a full layer of O in the places of the next N, and H on one O in three", "note": "2p3/2 of surface Ti bonded to 3 O, and to Cl of the species; its sort is unchecked against measurements", "r²SCAN": 0.98, "RPBE": 0.9, "PBEsol": 0.89}, {"member": "Si(100)-(2×1), with one H on each dimer atom", "note": "2p3/2 of surface Si bonded to H and 2 Si, and to Cl of the species; its sort is unchecked against measurements", "r²SCAN": 1.23, "HSE06": 1.22, "PBEsol": 1.07}], "agreement": {"margin": 0.1, "all methods": {"on_each_member's_sign": {"agree": 10, "disagree": 0}, "on_each_pair's_order": {"agree": 35, "disagree": 0, "too_close_to_tell": 10}}, "PBEsol against r²SCAN": {"on_each_member's_sign": {"agree": 10, "disagree": 0}, "on_each_pair's_order": {"agree": 35, "disagree": 0, "too_close_to_tell": 10}, "mean_difference": -0.039, "mean_absolute_difference_as_percent_of_the_mean_size": 12.4, "mean_absolute_difference_in_changes_between_members_as_percent_of_their_mean_size": 11.9}, "RPBE against r²SCAN": {"on_each_member's_sign": {"agree": 9, "disagree": 0}, "on_each_pair's_order": {"agree": 26, "disagree": 0, "too_close_to_tell": 10}, "mean_difference": -0.0289, "mean_absolute_difference_as_percent_of_the_mean_size": 11.1, "mean_absolute_difference_in_changes_between_members_as_percent_of_their_mean_size": 9.3}}}]}